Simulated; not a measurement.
{"formula": "Sr2CaBi2", "space_group": "P-3m1", "property": "refractive index and optical absorption", "method": {"name": "r²SCAN+rVV10 by independent particles, moved to HSE06's gap, without excitons, local fields, phonons or spin–orbit coupling", "program": "dft", "known_error": "In our test on PbTe, whose gap spin–orbit coupling nearly closes, this method falsely made it a solar cell of 28% efficiency."}, "notes": ["If p, d or f levels of Bi form a band edge, spin–orbit coupling mixes them, which can shrink the spread between polarisations.", "The onsets share the error of HSE06's gap. In our tests on 56 compounds of Tl, Pb or Bi, HSE06 without spin–orbit coupling missed the measured gap by 0.5 eV on average, and was usually too wide.", "The remaining notes are on the crystal's structure and ground state.", "The ground state's two gaps alone don't show whether spin–orbit coupling has inverted the bands.", "Without spin–orbit coupling, the gap in r²SCAN+rVV10 of a compound of Pb, Bi or Po can be far wider than the real one, as it is in PbTe and Bi₂Te₃.", "With spin–orbit coupling a gap in r²SCAN+rVV10 is usually too narrow, unless the bands are inverted, so it needn't be nearer the real one than the gap without."], "caution": "Some of these results are doubtful; see the notes after them.", "values": {"refractive_index_at_long_wavelengths": 3.23, "electronic_permittivity": 10.4, "refractive_index_at_589_nm": 3.85, "refractive_index_at_589_nm_by_polarisation": {"across c": 3.83, "along c": 3.9}, "birefringence_at_long_wavelengths": 0.019, "birefringence_at_589_nm": 0.064, "abbe_number": null, "onset_of_direct_absorption_at_1_per_μm_eV": 1.19, "onset_above_band_gap_eV": 0.68, "onset_of_direct_absorption_at_10_per_μm_eV": 1.75, "direct_absorption_at_589_nm_per_μm": 22, "efficiency_of_an_ideal_solar_cell_0.5_μm_thick_by_direct_absorption_percent": 11.5}, "structure": {"cell": {"a": 5.554, "c": 7.14}, "sites": [["Sr", "2d", "1/3", "2/3", 0.3107], ["Ca", "1a", 0, 0, 0], ["Bi", "2d", "1/3", "2/3", 0.7955]], "relaxed_in": "r²SCAN+rVV10", "starting_structure": "a guess, made by putting other elements into another crystal's structure, and relaxing or resizing it with learned potentials"}, "ground_state": {"method": "r²SCAN+rVV10", "program": "dft", "energy_above_hull_meV_per_atom": 64, "magnetic_order": "none"}, "notes_on_the_results": {"notes": ["Spin–orbit coupling takes much of HSE06's gap, so this spectrum, which lacks it, may be far from the real one.", "Every transition is moved down by 0.01 eV, which makes the least direct gap 0.52 eV, as in HSE06. That is also its band gap.", "The transition across r²SCAN+rVV10's least direct gap, at Γ, is allowed: its Kane energy 2|p|²/m is 1.71 eV, as a mean over polarisations (0.00 across c and 5.1 along c).", "Direct absorption that is under 1 per μm, but can still matter in a thick piece, begins at the least direct gap of 0.52 eV.", "Some polarisation reaches 1 per μm at 0.57 eV, and at 1.38 eV all of them do, a spread of 0.81 eV. By axis, it is first reached at 1.38 eV across c and 0.57 eV along c.", "Up to 8 eV, the mean ε₂, smoothed by 0.1 eV, has peaks of 16 at 2.5 eV and 12 at 3.7 eV.", "Light of 589 nm lies above the direct gap, so the index there is the real part of a complex one, which we haven't tested and which can change fast with the wavelength. The mean index doesn't rise from 656 nm to 486, where it is 4.02 and 3.45, so it has no Abbe number.", "Sunlight (AM1.5G) offers 66.3 mA/cm² above the band gap of 0.52 eV, of which a film 500 nm thick on a mirror, with no reflection at its front, absorbs 49.9. With only the radiative loss of a perfect absorber with that gap, a film's efficiency would be 11.5%.", "Spin–orbit coupling, which is left out, narrows the least direct gap by 0.21 eV, and may move the onsets by as much. A solar cell's efficiency could be far from this one.", "Spin–orbit coupling may invert these bands, which would make this spectrum's edge false."]}, "run_times": {"this_property": ["HSE06 single point with band energies (5 atoms, 100 k-points, bands at 2 k-points): 13 s on 16 vCPUs (AMD EPYC).", "r²SCAN+rVV10 single point with independent-particle optics, 2 runs (5 atoms, 240 k-points): 19 s (1 k-point for the optics, 25 empty bands) and 2.8 min (48 empty bands, k·p interpolation between the k-points) on 4 vCPUs (AMD EPYC).", "Together these used 16 vCPU-minutes."]}}